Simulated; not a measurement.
{"formula": "Mg3Zr4", "space_group": "P6_3/m", "property": "plasma frequency and Fermi velocity", "method": {"name": "r²SCAN", "program": "The DFT code and BoltzTraP2 26.3.1", "known_error": "In our tests on 28 metals, its plasma frequencies missed the measured ones by 13% in the median and were mostly too high, most of all in the magnets Fe and FeSn, at 1.7 and 2.6 times the measured."}, "notes": ["BoltzTraP2 interpolated the bands from 546 irreducible k-points. The sums over the Fermi surface are at 300 K, without spin–orbit coupling. The plasma frequency is Drude's, unscreened. All electrons are taken to have one mean free path λ, which isn't calculated. Correlations that make electrons heavier are left out."], "caution": "The crystal's structure or ground state is in some doubt; see the notes after the results.", "values": {"plasma_frequency_eV": 2.09, "rms_fermi_velocity_1e5_m_per_s": 2.18, "resistivity_times_mean_free_path_1e-16_ohm_m2": 27.9, "lowest_plasma_frequency_eV": 1.79, "highest_plasma_frequency_eV": 2.6, "resistivity_times_mean_free_path_along_best_axis_1e-16_ohm_m2": 17.1, "resistivity_times_mean_free_path_along_worst_axis_1e-16_ohm_m2": 41.0}, "structure": {"cell": {"a": 8.562, "c": 5.006}, "sites": [["Mg", "6h", 0.0476, 0.2369, 0.25], ["Zr", "2c", "1/3", "2/3", 0.25], ["Zr", "6h", 0.4743, 0.3748, 0.25]], "relaxed_in": "r²SCAN", "starting_structure": "a calculated one from the Open Quantum Materials Database"}, "ground_state": {"method": "r²SCAN", "program": "dft", "energy_above_hull_meV_per_atom": 54, "magnetic_order": "none"}, "notes_on_the_results": {"notes": ["The plasma frequency is 1.79 eV in the ab plane and 2.60 along c, with a root mean square of 2.09. On their own k-mesh, these sums have 0.80 states per eV and atom at the Fermi level.", "The resistivity times λ is 41.0 × 10⁻¹⁶ Ω m² in the ab plane and 17.1 along c, with a harmonic mean of 27.9.", "The remaining notes are on the crystal's structure and ground state.", "Another structure of this formula, one from Alexandria in space group I4/mmm, lies 49 meV per atom below the crystal."]}, "run_times": {"this_property": ["r²SCAN single point with band energies, 7 runs (14 atoms, 200 k-points): from 8 s (bands at 84 k-points) to 27 s (bands at 320 k-points) on 16 vCPUs, summing to 1.9 min.", "BoltzTraP2, band interpolation and Boltzmann transport, 4 runs (14 atoms): from 2 s (11 bands, 40 irreducible k-points) to 4 s (12 bands, 546 irreducible k-points) on 4 vCPUs (Intel Xeon), summing to 12 s.", "Together these used 30 vCPU-minutes."]}}